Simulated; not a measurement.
{"formula": "YAl3N4", "space_group": "Cm", "property": "point defect", "of": {"defect": "Mg on Y's site"}, "method": {"name": "DD-RSH-CAM supercell at one k-point, with the atoms relaxed from where r²SCAN left them after a search in PBEsol, and corrected for its size, with r²SCAN's changes of energy in a larger supercell of 144 atoms", "program": "VASP 6.6.1, with our DFT code for the band gap and the permittivities, and pydefect 0.10.1 for the correction", "known_error": "Four deep acceptors' levels were 0.4 to 1.2 eV deeper than measured; those tests had no larger supercell and no relaxation in the hybrid."}, "notes": ["Charges from +1 to −1 were calculated, in a supercell of 72 atoms whose images lie 9.8 Å apart. There, at one mean-value k-point, away from Γ, VASP relaxed 14 defect structures with PBEsol, and then, with r²SCAN, the best at each charge that the defect held. A relaxation stops, often at its first step in the second functional, once it is predicted to gain under 4 meV more in the first or 8 meV in the second, and that gain is counted. One that runs out of steps may have up to 50 meV left. The size correction (after Kumagai and Oba) uses a static permittivity of 9.6 to 11.5 by axis.", "This Mg has no valence electron left to give once the defect's charge is −1, so at +1 the further holes are on the host's atoms, some of which may have formed a new bond. Only the nearest neighbours are listed, so longer bonds may be left out.", "The remaining notes are on the crystal's structure and ground state.", "The gap in r²SCAN is typically 20 to 30% too narrow, by our tests."], "caution": "Some of these results are doubtful; see the notes after them.", "values": {"host_band_gap_eV": 4.3, "stable_charges": [1, 0, -1], "transition_levels": [{"charges": "+1/0", "above_valence_band_eV": 1.06, "below_conduction_band_eV": 3.23}, {"charges": "0/-1", "above_valence_band_eV": 1.49, "below_conduction_band_eV": 2.8}], "capture_of_a_carrier": {"charge_before": 0, "captures": "electron", "zero_phonon_line_eV": 2.8, "relaxation_energy_eV": 0.88, "mean_phonon_energy_meV": 67, "huang_rhys_factor": 13.0, "classical_barrier_to_nonradiative_capture_eV": 1.06, "emission_peak_if_radiative_eV": 1.93, "emission_width_at_300_K_eV": 0.62}}, "structure": {"cell": {"a": 11.845, "b": 3.27, "c": 5.734, "beta": 118.32}, "sites": [["Y", "2a", 0, 0, 0], ["Al", "2a", 0.236, 0, 0.8851], ["Al", "2a", 0.4981, 0, 0.4855], ["Al", "2a", 0.7509, 0, 0.4139], ["N", "2a", 0.0531, 0, 0.6809], ["N", "2a", 0.3038, 0, 0.2897], ["N", "2a", 0.5733, 0, 0.2668], ["N", "2a", 0.7878, 0, 0.784]], "relaxed_in": "r²SCAN", "starting_structure": "an ordered model of a disordered alloy, made by putting other elements into a structure from the Materials Project or the Crystallography Open Database and relaxing it with the learned potential PET-OMat"}, "ground_state": {"method": "r²SCAN", "program": "our DFT code", "energy_above_hull_meV_per_atom": 276, "magnetic_order": "none"}, "notes_on_the_results": {"notes": ["VASP then relaxed the perfect cell and four of the defect's structures in DD-RSH-CAM, on the same lattice. The perfect cell's atoms moved by up to 0.01 Å, which gained 0.05 eV, and the defect's structures were given the same moves beforehand. The valence-band top is the perfect cell's highest level, moved by r²SCAN's step from its k-point to the true top. The gap of 4.30 eV is DD-RSH-CAM's by our DFT code on r²SCAN's structure, plus the 0.05 eV by which relaxing widened it at the cell's k-point. DD-RSH-CAM's share of exact exchange falls from 100% at short range to 20% at long range, which is the inverse of the crystal's electronic permittivity, and is half way between at 0.4 Å.", "With r²SCAN, VASP also relaxed the states that are stable or nearly so in a larger supercell, of 144 atoms whose images lie 12.4 Å apart, and corrected them likewise. That changed their energies by −0.24 eV at +1, −0.10 eV at 0 and −0.06 eV at −1. DD-RSH-CAM wasn't run in that cell, and its energies at those charges are given the same changes. A still larger cell might move a level by up to as much again, either way.", "As the Fermi level rises through the gap, the defect's charge goes from +1 to 0, then −1. (+1/0) lies 1.06 eV above the valence-band top and 3.23 eV below the conduction-band bottom. (0/−1) lies 1.49 eV above the valence-band top and 2.80 eV below the conduction-band bottom.", "Counting from the valence-band top, the study from r²SCAN's energies, in HSE06's gap of 3.7 eV, has (+1/0) at 0.60 eV; (0/−1) at 1.20 eV. That puts (+1/0) 3.11 eV and (0/−1) 2.51 eV below HSE06's conduction-band bottom.", "At a charge of −1, it has 4 N at 2.00 to 2.08 Å, where Y had 4 N at 2.12 to 2.20 Å. At a charge of 0, with one unpaired electron and 75% of the atoms' spin on two N, it has 4 N at 2.02 Å, where Y had 4 N at 2.12 to 2.20 Å. At a charge of +1, it has 4 N at 1.96 to 2.00 Å, where Y had 4 N at 2.12 to 2.20 Å, and lies 0.4 Å off the site, and 2 N atoms have moved 0.8 Å towards the defect's site.", "The defect's own relaxation in DD-RSH-CAM gained 0.02 eV at +1, 0.02 eV at 0 and 0.01 eV at −1.", "At a charge of 0 the defect can capture an electron from the conduction-band bottom, which frees 2.80 eV. The atoms then move, by 2.0 amu^½ Å in mass-weighted distance, and give 0.88 eV to phonons, so the emission peaks at 1.93 eV. Of that relaxation, 0.21 eV is the correction for the cell's size, mostly for the ions' polarisation beyond it. The motion and its forces are only those within the cell. By the forces that set off that motion, the phonons' mean energy is 67 meV, and so the Huang–Rhys factor is 13. That makes the band 0.57 eV wide at half its height in the cold, and 0.62 eV at 300 K. The two states' parabolas cross 1.1 eV up, which is the classical barrier to capture without light. Any error in DD-RSH-CAM's gap passes into these energies. Stiff modes rule the phonons' mean energy, so the Huang–Rhys factor is a lower bound. This hybrid's light wasn't checked against measurement."]}, "run_times": {"this_property": ["Our DFT code, r²SCAN DFPT permittivity and Born charges with their ground state (8 atoms, 96 k-points, further k-points of its own for the field's response): 7 s on 16 vCPUs (AMD EPYC).", "Our DFT code, RPA@r²SCAN dielectric matrix at one q-point with its ground state (8 atoms, 6 k-points, 877 empty bands, 150 eV screening cutoff): 14 s on 4 vCPUs (AMD EPYC).", "Our DFT code, DD-RSH-CAM single point (8 atoms, 108 k-points): 27 s on 16 vCPUs (AMD EPYC).", "Our DFT code, DD-RSH-CAM's screened stand-in single point with band energies (8 atoms, 108 k-points, bands at 3 k-points): 41 s on 16 vCPUs (AMD EPYC).", "Our DFT code, r²SCAN single point (8 atoms, 96 k-points): 4 s on 4 vCPUs (AMD EPYC).", "Our DFT code, HSE06 single point with band energies (8 atoms, 108 k-points, bands at 3 k-points): 39 s on 16 vCPUs (AMD EPYC).", "Our DFT code, r²SCAN single point with band energies (8 atoms, 225 k-points, bands at 4 k-points): 8 s on 4 vCPUs (AMD EPYC).", "Our DFT code, r²SCAN DFPT Γ-point phonons, permittivity and Born charges with their ground state (8 atoms, 96 k-points, further k-points of its own for the field's response): 10 s on 16 vCPUs (AMD EPYC).", "pydefect, finite-size charge corrections, 26 runs: 2 to 3 s each on 4 vCPUs, summing to 58 s.", "Its runs, timed or not, include those on the perfect crystal, and the semilocal search for the defect's structures."]}}